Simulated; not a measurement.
{"material": "amorphous As₄₉Se₅₁", "family": "selector and phase-change alloys", "design": {"base": "Se", "second": "As", "second_percent": 49, "third": null, "third_percent": 0, "fourth": null, "fourth_percent": 0}, "nominal_atomic_percent": {"As": 49.0, "Se": 51.0}, "method": "One cell of this glass, which learned potentials quenched from the melt and DFT then relaxed. One cell's values scatter about the glass's. The melts were cooled under a load, which was chosen to bring six trial glasses near their measured densities. So fast a quench leaves more disorder than a real glass has, and the composition may really crystallise or unmix. VASP then calculated the cells in r²SCAN+rVV10 at one k-point, without spin. A learned potential proposes how the ions follow a strain or a field, and directions in which it slides are pinned. That can leave one cell's modulus a fifth too high. The moduli are Voigt's averages, an upper bound. Neighbours are counted within 0.4 Å of the sum of their covalent radii but not across four-membered rings, and their means are over the atoms. The mean bond length averages each kind of bond's median. The formation energy is from the elements' crystals and molecules, with no correction. The electrons' responses are plain r²SCAN's. The spectrum is of independent electrons on a finer mesh, with the empty bands raised by HSE06's shift. Tauc's line is fitted where α is 100,000 to 400,000 per cm. The index is at 1550 nm, from that spectrum alone. The index leaves out the defects' absorption, below the Tauc gap or under 0.25 eV in r²SCAN. A nearly gapless cell's index can be a fifth from the others'.", "check_against_measurements": {"summary": "Against measurements on chalcogenide films and glasses, this method's mean error, and its root-mean-square error in a change, were: density 3% low and 4% (32 cases, and 1 with no value); Young's modulus 14% low and 20% (32 cases); index 7% high and 11% (18 cases); dielectric constant κ 4% high and 24% (8 cases, and 2 with no value); Tauc gap 22% low and 29% (27 cases). Over amorphous materials of all sorts, they were 1% high and 2% for 50 bond lengths, and 1% high and 13% for 53 coordination numbers. Between like materials the Tauc gap did no better than predicting no change. There were too few cases to judge dielectric constant κ. No formation energy or thermal conductivity was compared.", "properties": {"density": {"bar": "met", "least_change_taken_as_resolved": "10%"}, "Young's modulus": {"bar": "missed, with an error in a change of 20%, against a bar of 13% and 44% for predicting no change", "least_change_taken_as_resolved": "22%"}, "refractive index": {"bar": "missed, with an error in a change of 11%, against a bar of 3.5% and 22% for predicting no change", "least_change_taken_as_resolved": "13%"}, "mean bond length": {"bar": "missed, with an error in a change of 2.7% among films, against a bar of 2% and 22% for predicting no change", "least_change_taken_as_resolved": "4%"}, "mean coordination number": {"bar": "missed, with an error in a change of 13% (15% among films), against a bar of 10% and 69% for predicting no change", "least_change_taken_as_resolved": "17%"}}, "failed": {"Tauc gap, between like materials": "an error in a change of 29%, against a bar of 9% and 24% for predicting no change"}}, "atoms_in_the_cell": {"As": 48, "Se": 50}, "density_g_per_cm3": 4.415, "youngs_modulus_gpa": 18.387, "mean_coordination": 2.49, "mean_bond_length_angstrom": 2.443, "formation_energy_ev_per_atom": -0.006, "static_dielectric_constant": 12.438, "refractive_index": 2.999, "tauc_gap_ev": 1.319, "bulk_modulus_gpa": 15.957, "shear_modulus_gpa": 7.029, "electronic_dielectric_constant": 8.492, "hse06_gap_between_levels_at_gamma_ev": 1.638, "failures": [], "structure_from_the_learned_potential": {"cubic_cell_side_angstrom": 14.201, "positions_angstrom": {"As": [[6.912, 8.284, 9.856], [11.877, 2.706, 9.667], [9.656, 9.917, 8.084], [3.379, 2.966, 1.361], [2.596, 4.422, 7.027], [6.525, 5.333, 11.65], [6.826, 12.163, 14.151], [13.994, 1.879, 3.711], [9.13, 2.572, 12.174], [12.079, 5.175, 3.096], [14.163, 10.48, 6.19], [10.813, 13.014, 11.427], [8.66, 10.526, 13.559], [4.231, 6.469, 1.007], [11.761, 5.944, 9.423], [9.989, 13.873, 0.309], [1.79, 7.918, 13.859], [2.266, 9.648, 6.62], [6.73, 11.144, 2.208], [4.573, 12.885, 7.148], [3.507, 3.296, 12.031], [5.6, 11.372, 10.726], [9.683, 0.66, 8.143], [11.339, 8.772, 3.223], [5.699, 8.856, 2.244], [5.967, 0.466, 8.191], [4.997, 0.446, 10.485], [5.177, 10.624, 13.061], [3.788, 6.603, 6.7], [0.227, 1.64, 12.344], [9.091, 11.195, 11.204], [12.908, 11.826, 0.728], [13.949, 11.918, 9.473], [8.884, 6.237, 11.721], [0.294, 7.072, 12.04], [5.349, 12.701, 3.59], [10.019, 2.344, 5.484], [8.146, 4.699, 3.561], [3.362, 11.19, 3.792], [1.467, 12.71, 3.117], [3.114, 1.936, 9.927], [4.704, 1.957, 4.973], [9.204, 11.118, 2.623], [9.577, 8.363, 4.973], [11.465, 8.412, 13.811], [12.281, 0.641, 0.838], [13.564, 9.435, 9.266], [4.973, 6.271, 4.55]], "Se": [[9.397, 5.455, 9.515], [14.093, 10.981, 3.869], [11.725, 1.908, 2.796], [13.316, 9.43, 0.725], [7.85, 13.331, 8.794], [6.376, 12.161, 5.679], [5.745, 8.612, 4.619], [3.926, 7.205, 12.904], [11.623, 12.556, 9.189], [4.718, 9.293, 9.928], [3.581, 12.674, 10.619], [13.879, 9.377, 11.671], [12.306, 2.33, 13.338], [10.112, 7.604, 1.505], [1.107, 12.132, 0.779], [5.466, 4.492, 0.88], [0.395, 12.58, 7.259], [4.319, 3.365, 8.35], [3.238, 0.145, 5.794], [3.557, 9.899, 1.791], [10.184, 5.392, 4.726], [1.705, 9.045, 8.89], [12.758, 6.393, 13.626], [10.286, 14.174, 5.91], [9.316, 4.591, 13.427], [4.782, 1.427, 2.6], [12.32, 4.463, 11.247], [9.443, 13.504, 2.633], [8.589, 2.669, 7.414], [12.919, 12.527, 12.581], [6.987, 3.036, 11.072], [11.052, 8.317, 6.888], [1.847, 6.059, 1.22], [12.415, 4.227, 7.847], [13.795, 4.218, 4.467], [6.84, 5.153, 5.566], [13.082, 7.247, 3.775], [7.441, 9.008, 7.642], [6.876, 8.899, 13.179], [13.849, 1.367, 9.998], [9.351, 10.898, 4.974], [1.204, 3.858, 12.344], [5.963, 6.104, 9.422], [8.296, 2.312, 3.761], [0.951, 1.696, 1.689], [8.355, 1.409, 14.16], [2.871, 3.476, 4.768], [10.23, 9.244, 10.361], [3.726, 1.502, 13.65], [1.956, 7.534, 5.478]]}}, "structure_relaxed_by_dft": {"cubic_cell_side_angstrom": 14.157, "positions_angstrom": {"As": [[6.867, 8.289, 9.753], [12.268, 2.921, 8.85], [9.616, 10.008, 8.119], [3.415, 2.94, 1.273], [2.624, 4.306, 6.98], [6.445, 5.25, 11.5], [6.81, 12.046, 14.135], [13.884, 1.765, 3.791], [9.057, 2.479, 12.088], [12.006, 5.101, 3.289], [14.076, 10.343, 6.171], [10.693, 13.001, 11.589], [8.534, 10.317, 13.568], [4.266, 6.413, 0.855], [11.766, 6.163, 9.773], [9.919, 13.886, 0.361], [1.783, 7.851, 13.716], [2.265, 9.633, 6.601], [6.735, 11.104, 2.285], [4.727, 12.802, 7.197], [3.426, 3.32, 11.902], [5.588, 11.381, 10.737], [9.854, 0.891, 8.402], [11.302, 8.671, 3.22], [5.637, 8.828, 2.296], [6.091, 0.547, 8.104], [5.132, 0.528, 10.422], [5.063, 10.59, 13.059], [3.745, 6.539, 6.693], [0.245, 1.609, 12.178], [8.948, 11.2, 11.278], [12.787, 11.67, 0.735], [13.822, 11.884, 9.433], [8.701, 6.331, 11.693], [0.234, 6.978, 11.92], [5.404, 12.726, 3.63], [10.088, 2.385, 5.477], [8.089, 4.622, 3.674], [3.371, 11.236, 3.818], [1.342, 12.616, 3.179], [3.187, 1.934, 9.816], [4.687, 1.814, 4.858], [9.235, 11.123, 2.62], [9.535, 8.412, 5.013], [11.362, 8.211, 13.782], [12.281, 0.574, 0.88], [13.492, 9.396, 9.219], [4.98, 6.229, 4.569]], "Se": [[9.354, 5.921, 9.421], [14.082, 10.705, 3.83], [11.664, 1.902, 2.78], [13.239, 9.273, 0.709], [7.99, 13.461, 8.859], [6.478, 12.087, 5.675], [5.661, 8.584, 4.681], [3.875, 7.087, 12.684], [11.464, 12.566, 9.32], [4.695, 9.343, 9.858], [3.624, 12.743, 10.509], [13.788, 9.293, 11.619], [12.257, 2.13, 13.205], [10.087, 7.387, 1.565], [1.03, 12.006, 0.84], [5.432, 4.346, 0.883], [0.13, 12.519, 7.147], [4.432, 3.382, 8.286], [3.279, 14.135, 5.806], [3.509, 9.867, 1.845], [10.089, 5.372, 4.874], [1.725, 9.186, 8.926], [12.635, 6.192, 13.429], [10.667, 0.164, 6.263], [9.296, 4.572, 13.227], [4.761, 1.281, 2.467], [11.913, 4.041, 10.91], [9.386, 13.504, 2.689], [8.814, 2.869, 7.475], [12.834, 12.352, 12.54], [7.107, 3.058, 10.707], [11.036, 8.395, 6.915], [1.882, 6.002, 1.161], [12.7, 5.184, 7.792], [13.701, 4.077, 4.656], [6.795, 5.12, 5.677], [13.043, 7.172, 3.902], [7.414, 9.125, 7.584], [6.669, 8.781, 13.1], [13.839, 1.319, 9.832], [9.528, 10.922, 4.947], [1.094, 3.864, 12.111], [5.802, 6.138, 9.336], [8.234, 2.228, 3.866], [0.907, 1.566, 1.787], [8.308, 1.516, 0.048], [2.886, 3.38, 4.704], [10.14, 9.311, 10.391], [3.588, 1.474, 13.478], [1.899, 7.497, 5.508]]}}, "run_times": ["melt and quench on a learned NEP in LAMMPS, and an anneal on PET-MAD-S 1.6, 6 runs (98 to 102 atoms): 690 to 1,155 s each on 4 vCPUs (AMD EPYC).", "r²SCAN+rVV10 relaxation in VASP, 6 runs (98 to 102 atoms): 439 to 1,670 s each on 16 vCPUs (AMD EPYC, Intel Xeon).", "r²SCAN response to a field in VASP, 4 runs (98 to 102 atoms): 1,328 to 3,467 s each on 16 vCPUs (AMD EPYC).", "r²SCAN+rVV10 force constants in VASP, 4 runs (98 to 102 atoms): 417 to 703 s each on 16 vCPUs (AMD EPYC, Intel Xeon).", "r²SCAN+rVV10 elastic constants in VASP, 6 runs (98 to 102 atoms): 652 to 1,310 s each on 16 vCPUs (AMD EPYC, Intel Xeon).", "HSE06 levels in VASP, 4 runs (98 to 102 atoms): 167 to 212 s each on 16 vCPUs (AMD EPYC, Intel Xeon).", "r²SCAN optical spectrum in VASP, 4 runs (98 to 102 atoms): 366 to 846 s each on 16 vCPUs (AMD EPYC, Intel Xeon)."]}